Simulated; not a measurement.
{"formula": "Y2SnSi", "space_group": "Amm2", "property": "plasma frequency and Fermi velocity", "method": {"name": "r²SCAN", "program": "The DFT code and BoltzTraP2 26.3.1", "known_error": "In our tests on 28 metals, its plasma frequencies missed the measured ones by 13% in the median and were mostly too high, most of all in the magnets Fe and FeSn, at 1.7 and 2.6 times the measured."}, "notes": ["BoltzTraP2 interpolated the bands from 347 irreducible k-points. The sums over the Fermi surface are at 300 K, without spin–orbit coupling. The plasma frequency is Drude's, unscreened. All electrons are taken to have one mean free path λ, which isn't calculated. Correlations that make electrons heavier are left out."], "structure": {"cell": {"a": 4.056, "b": 4.415, "c": 11.024}, "sites": [["Y", "2a", 0, 0, 0], ["Y", "2b", 0.5, 0, 0.2797], ["Sn", "2a", 0, 0, 0.7173], ["Si", "2b", 0.5, 0, 0.5465]], "relaxed_in": "r²SCAN", "starting_structure": "a calculated one from the Open Quantum Materials Database"}, "values": {"plasma_frequency_eV": 3.69, "rms_fermi_velocity_1e5_m_per_s": 5.32, "resistivity_times_mean_free_path_1e-16_ohm_m2": 19.7, "lowest_plasma_frequency_eV": 1.94, "highest_plasma_frequency_eV": 5.4, "resistivity_times_mean_free_path_along_best_axis_1e-16_ohm_m2": 8.95, "resistivity_times_mean_free_path_along_worst_axis_1e-16_ohm_m2": 73.5}, "ground_state": {"method": "r²SCAN", "program": "dft", "energy_above_hull_meV_per_atom": 60, "magnetic_order": "none"}, "notes_on_the_results": {"notes": ["The plasma frequency is 5.40 eV along a, 2.81 along c and 1.94 along b, with a root mean square of 3.69. On their own k-mesh, these sums have 0.45 states per eV and atom at the Fermi level.", "The resistivity times λ is 8.95 × 10⁻¹⁶ Ω m² along a, 37.0 along c and 73.5 along b, with a harmonic mean of 19.7."]}, "run_times": {"this_property": ["r²SCAN single point with band energies, 3 runs (4 atoms, 480 k-points): from 16 s (bands at 150 k-points) to 39 s (bands at 320 k-points) on 4 vCPUs (Intel Xeon), summing to 84 s.", "BoltzTraP2, band interpolation and Boltzmann transport, 2 runs (4 atoms, 3 bands): 3 s (347 irreducible k-points) and 4 s (150 irreducible k-points) on 4 vCPUs (AMD EPYC).", "Together these used 6.1 vCPU-minutes."]}}